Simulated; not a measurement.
{"formula": "C18H10Cl2N2O2", "space_group": "P-1", "property": "refractive index and optical absorption", "method": {"name": "r²SCAN+rVV10 by independent particles, moved to HSE06's gap, without excitons, local fields, phonons or spin–orbit coupling", "program": "dft", "known_error": "In our tests on three crystals of molecules or rare-gas atoms the refractive index was 6 to 9% too high, partly because their relaxed cells are denser than the measured ones."}, "notes": ["Local fields, which are strong in a molecule or a molecular ion, would lower the index most along its bonds, and can halve the birefringence, though they hardly changed a carbonate's.", "The onsets rest on HSE06's gap, which is too narrow in such crystals, and leave out excitons, which lower a real edge and so take back much of that error, or reverse it. In our two tests, that gap lay 0.3 and 0.4 eV above the measured edge of absorption.", "Coordinates of k are in the reciprocal axes of the conventional cell."], "caution": "The crystal's structure or ground state is in some doubt; see the notes after the results.", "structure": {"cell": {"a": 3.686, "b": 6.735, "c": 14.34, "alpha": 99.08, "beta": 96.95, "gamma": 97.33}, "sites": [["C", "2i", 0.0595, 0.4294, 0.2467], ["C", "2i", 0.0732, 0.3924, 0.8849], ["C", "2i", 0.0999, 0.5683, 0.8454], ["C", "2i", 0.1249, 0.7858, 0.1698], ["C", "2i", 0.2099, 0.2601, 0.4576], ["C", "2i", 0.2606, 0.6103, 0.3012], ["C", "2i", 0.2938, 0.7885, 0.2617], ["C", "2i", 0.3903, 0.4617, 0.4547], ["C", "2i", 0.4263, 0.6095, 0.3977], ["H", "2i", 0.0289, 0.2911, 0.2766], ["H", "2i", 0.146, 0.9239, 0.1399], ["H", "2i", 0.2064, 0.3937, 0.9566], ["H", "2i", 0.2351, 0.0963, 0.5723], ["H", "2i", 0.4469, 0.9294, 0.3026], ["O", "2i", 0.012, 0.866, 0.6012], ["N", "2i", 0.3391, 0.2256, 0.5486], ["Cl", "2i", 0.3429, 0.7927, 0.9142]], "relaxed_in": "r²SCAN+rVV10", "starting_structure": "a measured one from the Crystallography Open Database"}, "values": {"refractive_index_at_long_wavelengths": 2.08, "electronic_permittivity": 4.47, "refractive_index_at_589_nm": 2.62, "refractive_index_at_589_nm_by_polarisation": {"at 24° from a": 1.65, "at 44° from b": 2.24, "at 30° from c": 3.9}, "birefringence_at_long_wavelengths": 0.926, "birefringence_at_589_nm": 2.259, "abbe_number": null, "onset_of_direct_absorption_at_1_per_μm_eV": 1.82, "onset_above_band_gap_eV": 0.05, "onset_of_direct_absorption_at_10_per_μm_eV": 2.05, "direct_absorption_at_589_nm_per_μm": 11, "efficiency_of_an_ideal_solar_cell_0.5_μm_thick_by_direct_absorption_percent": 18.7}, "ground_state": {"method": "r²SCAN+rVV10", "program": "dft", "energy_above_hull_meV_per_atom": 276, "magnetic_order": "none"}, "notes_on_the_results": {"notes": ["Every transition is moved up by 0.51 eV, which makes the least direct gap 1.82 eV, as in HSE06. The band gap in HSE06 is 1.77 eV, and without phonons nothing is absorbed between the two.", "The transition across r²SCAN+rVV10's least direct gap, at the zone-boundary point k = (0.5, 0, 0), is weak: its Kane energy 2|p|²/m is 0.77 eV, as a mean over polarisations. The first transition at that point whose mean Kane energy is 1 eV or more lies 2.29 eV higher.", "Some polarisation reaches 1 per μm at 1.82 eV, and each has done so by 2.37 eV. But they don't all reach it at once until 3.30 eV.", "Up to 9 eV, the mean ε₂, smoothed by 0.1 eV, has 7 peaks, of which the lowest in energy and the most prominent are 6.9 at 2.3 eV, 2.7 at 3.8 eV, 4.8 at 5.5 eV and 4.0 at 6.1 eV.", "Light of 589 nm lies above the direct gap, so the index there is the real part of a complex one, which we haven't tested and which can change fast with the wavelength. The mean index doesn't rise from 656 nm to 486, where it is 2.66 and 1.31, so it has no Abbe number.", "The mean indices, the absorption, its onsets and the efficiency are from n and k averaged over the three principal polarisations, whose permittivities are the eigenvalues of the complex tensor. The electronic permittivity is the mean of those eigenvalues in the static limit, and so needn't be the mean index squared. At 589 nm the three polarisations have indices of 1.66, 2.33 and 3.87, and coefficients 4πk/λ of 0.69, 2.1 and 31 per μm. The principal polarisations aren't all linear here, so their indices differ from those of linear ones, which give the birefringence. The onsets that are given for single polarisations are for linear ones, which needn't be these. Where the polarisations differ much, a real film or powder can be far from their mean, depending on its grains' size and orientation.", "Sunlight (AM1.5G) offers 20.5 mA/cm² above the band gap of 1.77 eV, of which a film 500 nm thick on a mirror, with no reflection at its front, absorbs 13.9 by direct transitions. With only the radiative loss of a perfect absorber with that gap, a film's efficiency would be 18.7%.", "At photon energies where a polarisation has a negative ε₁ and an ε₂ under 0.05, it reflects light and hardly absorbs it, so its k counts as zero in the absorption, the onsets and the efficiency. That holds for a uniform film, and for these smeared lines, which have no far tails. Lines with tails could absorb much of that light, and so could a film of very fine grains, unless all three ε₁ are negative. Counting that k would raise the efficiency from 18.7 to 23.1%.", "The remaining notes are on the crystal's structure and ground state.", "In our tests on crystals of molecules, so narrow a gap in r²SCAN+rVV10 was typically 25 to 40% narrower than HSE06's, which may itself be too narrow."]}, "run_times": {"this_property": ["HSE06 single point with band energies (34 atoms, 48 k-points, bands at 5 k-points): 37 s on 32 vCPUs (AMD EPYC).", "r²SCAN+rVV10 single point with independent-particle optics (34 atoms, 56 k-points, 28-point k-mesh for the optics, 143 bands, k·p interpolation between the k-points): 33 s on 16 vCPUs (AMD EPYC).", "r²SCAN+rVV10 single point with independent-particle optics (34 atoms, 56 k-points, 1 k-point for the optics, 42 empty bands): 20 s on 16 vCPUs (AMD EPYC).", "Together these used 34 vCPU-minutes."]}}